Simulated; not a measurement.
{"series": "Core levels after adsorption of CHx on Ru(0001), with a quarter layer of O in hcp hollows (2×2)", "what_changes": "the number of H", "about": "These values are gathered from the members' own records, and the series may have further members that aren't given here. A pair of members is compared in the methods that have both. The methods disagree on it if two put it in opposite orders, each by more than any stated margin, and it's otherwise too close to tell if one is within that margin. Signs are counted likewise. A percentage is null where the mean size is within the margin. Agreement between methods doesn't show that they're right.", "quantities": [{"quantity": "C 1s binding energy from the Fermi level, in eV", "methods_and_checks": ["Plane-wave PAW DFT in VASP 6.6.1, as the difference of total energies with and without a core hole, corrected on a surface for the hole's periodic images. Each functional takes the same structure, which r²SCAN+rVV10 in our DFT code relaxed, mostly from a learned potential's proposal. Each element's binding energies are tied to one measured line, so the functionals' agreement on their size shows little, and it's their changes between members that test them. The runs have a frozen core, and on our test molecules r²SCAN's 2p shifts of Al, Si, P and S were on average 6 to 7% larger than all-electron PySCF's, by up to 0.6 eV, and some metals' were off by as large a share or more. A small shift whose initial- and final-state parts nearly cancel can be off by a larger one. A member with unlike atoms of an element gives the sort that its note names. Unless the quantity names an element, that atom can be of another element from one member to the next, as the one that binds comes first. Outside metals each face has its own zero, its vacuum level, so a change of binding energy between faces includes that of their potentials, and spectra wouldn't show it as it stands. Members can differ in their site and coverage, and their own records have the known errors."], "members": [{"member": "CH2", "note": "1s of C in CH2, bonded to 2 H, and to 3 Ru of the surface", "r²SCAN": 283.46, "RPBE": 283.58, "PBEsol": 283.71}, {"member": "CH3", "note": "1s of C in CH3, bonded to 3 H, and to 3 Ru of the surface", "r²SCAN": 283.85, "RPBE": 283.95, "PBEsol": 284.01}], "agreement": {"margin": 0.1, "all methods": {"on_each_member's_sign": {"agree": 2, "disagree": 0}, "on_each_pair's_order": {"agree": 1, "disagree": 0}}, "RPBE against r²SCAN": {"on_each_member's_sign": {"agree": 2, "disagree": 0}, "on_each_pair's_order": {"agree": 1, "disagree": 0}, "mean_difference": 0.11, "mean_absolute_difference_as_percent_of_the_mean_size": 0.0, "mean_absolute_difference_in_changes_between_members_as_percent_of_their_mean_size": 5.1}, "PBEsol against r²SCAN": {"on_each_member's_sign": {"agree": 2, "disagree": 0}, "on_each_pair's_order": {"agree": 1, "disagree": 0}, "mean_difference": 0.205, "mean_absolute_difference_as_percent_of_the_mean_size": 0.1, "mean_absolute_difference_in_changes_between_members_as_percent_of_their_mean_size": 23.1}}}, {"quantity": "shift from the substrate's own line, of a surface atom that the species has changed, in eV", "methods_and_checks": ["Plane-wave PAW DFT in VASP 6.6.1, as the difference of total energies with and without a core hole, corrected on a surface for the hole's periodic images. Each functional takes the same structure, which r²SCAN+rVV10 in our DFT code relaxed, mostly from a learned potential's proposal. Each element's binding energies are tied to one measured line, so the functionals' agreement on their size shows little, and it's their changes between members that test them. The runs have a frozen core, and on our test molecules r²SCAN's 2p shifts of Al, Si, P and S were on average 6 to 7% larger than all-electron PySCF's, by up to 0.6 eV, and some metals' were off by as large a share or more. A small shift whose initial- and final-state parts nearly cancel can be off by a larger one. A member with unlike atoms of an element gives the sort that its note names. Unless the quantity names an element, that atom can be of another element from one member to the next, as the one that binds comes first. Outside metals each face has its own zero, its vacuum level, so a change of binding energy between faces includes that of their potentials, and spectra wouldn't show it as it stands. Members can differ in their site and coverage, and their own records have the known errors."], "members": [{"member": "CH2", "note": "3d5/2 of surface Ru bonded to O and 9 Ru, and to C of the species", "r²SCAN": 0.14, "RPBE": 0.13, "PBEsol": 0.12}, {"member": "CH3", "note": "3d5/2 of surface Ru bonded to O and 9 Ru, and to C of the species", "r²SCAN": 0.15, "RPBE": 0.13, "PBEsol": 0.14}], "agreement": {"margin": 0.1, "all methods": {"on_each_member's_sign": {"agree": 2, "disagree": 0}, "on_each_pair's_order": {"agree": 0, "disagree": 0, "too_close_to_tell": 1}}, "RPBE against r²SCAN": {"on_each_member's_sign": {"agree": 2, "disagree": 0}, "on_each_pair's_order": {"agree": 0, "disagree": 0, "too_close_to_tell": 1}, "mean_difference": -0.015, "mean_absolute_difference_as_percent_of_the_mean_size": 10.3, "mean_absolute_difference_in_changes_between_members_as_percent_of_their_mean_size": null}, "PBEsol against r²SCAN": {"on_each_member's_sign": {"agree": 2, "disagree": 0}, "on_each_pair's_order": {"agree": 0, "disagree": 0, "too_close_to_tell": 1}, "mean_difference": -0.015, "mean_absolute_difference_as_percent_of_the_mean_size": 10.3, "mean_absolute_difference_in_changes_between_members_as_percent_of_their_mean_size": null}}}]}